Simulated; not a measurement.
{"reaction": "GeMe3(GeH3) → GeMe3 + GeH3", "what": "Loss of GeH3 from (germyl)trimethylgermane as a radical, in the gas", "ligands": {"Me": "methyl", "GeH3": "germyl"}, "about": "Each species is calculated as one uncharged molecule in vacuum, in its lowest form found, whatever its form in a real solid, liquid or vapour. Molecules are chosen to fill series, and some have never been made.", "series": ["Loss of GeH3 from MMe3(GeH3) as a radical, in the gas", "Loss of X from GeMe3X as a radical, in the gas", "Loss of GeH3 from Ge(GeH3)Z3 as a radical, in the gas"], "method": {"program": "Our DFT code, in Gaussian basis sets, with all electrons and scalar relativity (X2C).", "structures": "Shapes, conformers and spins were searched with the learned potential OrbMol-v2. The lowest few of each spin were then relaxed in PBE0-D3(BJ), which also gave the harmonic vibrations. That used x2c-TZVPPall on C and H, and the energies' basis on other atoms.", "energies": "Single points on those structures, each with a search for lower electronic states, in x2c-TZVPPall (quadruple zeta from K on) with added diffuse functions, and with no counterpoise correction. Open shells are unrestricted, and so is a singlet where that lowers it. Each species has the spin that is lowest in ωB97M-V, which is the main method. ωB97M(2) is a double hybrid.", "CCSD(T)": "On restricted Hartree–Fock orbitals, in x2c-TZVPPall, plus MP2's change on going to x2c-QZVPPall with added diffuse functions. Hf to Hg instead have cc-pwCVTZ-PP and cc-pwCVQZ-PP, with core potentials. The valence is correlated, with any shells just under it, and the rest is frozen. It isn't extrapolated to a complete basis.", "ωB97M-V in PySCF": "A repeat in a second code, PySCF, on the same structures, in def2-TZVPPD, which has core potentials beyond Kr and otherwise no relativity.", "thermal_terms": "An ideal gas at 1 bar, of rigid rotors with PBE0-D3(BJ)'s unscaled harmonic vibrations. The entropy of modes under about 100 cm⁻¹ is damped by Grimme's formula. Only one conformer counts, so entropies and free energies of floppy molecules are rough. All the methods share these terms, and the spin–orbit shift.", "charges_and_bond_orders": "Intrinsic charges and spin populations come from our DFT code's own form of intrinsic atomic orbitals, and bond orders are Wiberg–Mayer indices in similar orbitals.", "spin_orbit_coupling": "Only degenerate radicals' first-order lowering is counted, from their PBE0 orbitals, or for a free atom from our DFT code's built-in PBE atom."}, "check_against_measurements": "On 36 measured main-group bond enthalpies (nearly all to H, halogens or alkyls, and none of them to Ga or In), ωB97M-V is off by a mean of 10 kJ/mol (3.1%), and passes the marks that were set beforehand. Its changes between like molecules are 18% off, and 40 of the 40 clear ones have the right sign. The other methods' mean errors are PBE0-D3(BJ) 4.7% on 39, r²SCAN-D4 5.4% on 39, ωB97M(2) 3.3%, CCSD(T) 3.3% on 38. Cases that the two ωB97M functionals were probably fitted to don't count for those.", "check_of_the_search": "Of 139 random reactions that were searched again, with 2.5 times the effort and other random starts, 0 of 263 species and 2 of 32 saddles came out over 4 kJ/mol lower. The largest fall in a barrier was 41 kJ/mol (13%). The reaction enthalpies moved by a mean of 0.1 kJ/mol (0.04%). That leaves out 1 whose repeat hadn't ended.", "products_less_reactants": {"enthalpy_at_298_K_kJ_per_mol": {"ωB97M-V": 288.1, "PBE0-D3(BJ)": 289.9, "r²SCAN-D4": 279.8, "ωB97M(2)": 299.8, "CCSD(T)": 301.5, "ωB97M-V in PySCF": 295.4}, "agreement": "The 6 values agree on its sign. They span 22 kJ/mol, or 8% of ωB97M-V's.", "its_parts_kJ_per_mol": {"ωB97M-V electronic energy": 297.9, "spin–orbit shift": 0.0, "PBE0-D3(BJ) zero-point energy": -11.7, "heating to 298 K": 2.0}, "PBE0-D3(BJ)_entropy_at_298_K_J_per_mol_K": 164, "ωB97M-V_Gibbs_energy_at_1_bar_kJ_per_mol": {"298 K": 239, "500 K": 205, "700 K": 172}, "D3(BJ)_dispersion's_part_of_PBE0's_value_kJ_per_mol": 10.1}, "the_broken_bond_in_PBE0-D3(BJ)": {"ligand": "GeH3", "distances_Å": {"Ge–Ge": 2.417}, "bond_order": 0.94, "relaxed_force_constant_N_per_m": 151, "ligand's_intrinsic_charge_e": -0.08, "ligand's_Bader_charge_e": -0.11, "electronic_energy_to_part_the_unrelaxed_fragments_kJ_per_mol": 302, "their_relaxation_afterwards_kJ_per_mol": {"the rest": 0, "the ligand": -3}}, "ceilings_on_the_rate": {"method": "A rough ceiling, as no path was searched: the equilibrium constant, times the rate at which the two products would rejoin if every collision of hard spheres 5 Å across did so, and at most kT/h. A barrier to rejoining, a change of spin or the need to line up makes the real rate lower, perhaps by powers of ten. It's the forward rate alone, in the high-pressure limit, so a small molecule at a reactor's pressure can be far slower, and a surface far faster. The rates aren't checked against measurements, and an error of 10 kJ/mol changes one 8-fold at 300 °C. The methods share their entropies, whose error can be tenfold too, and isn't in the spread.", "200 °C": {"log10_of_the_rate_per_s": {"ωB97M-V": -13.4, "PBE0-D3(BJ)": -13.6, "r²SCAN-D4": -12.5, "ωB97M(2)": -14.7, "CCSD(T)": -14.9}, "spread_across_methods_in_powers_of_ten": 2.4, "in_ωB97M-V": {"set_by": "the products' parting", "ΔH_kJ_per_mol": 286, "log10_of_the_prefactor_of_exp(−ΔH/RT)_per_s": 18.2}}, "300 °C": {"log10_of_the_rate_per_s": {"ωB97M-V": -7.9, "PBE0-D3(BJ)": -8.0, "r²SCAN-D4": -7.1, "ωB97M(2)": -8.9, "CCSD(T)": -9.1}, "spread_across_methods_in_powers_of_ten": 2.0, "in_ωB97M-V": {"set_by": "the products' parting", "ΔH_kJ_per_mol": 285, "log10_of_the_prefactor_of_exp(−ΔH/RT)_per_s": 18.1}}, "400 °C": {"log10_of_the_rate_per_s": {"ωB97M-V": -4.0, "PBE0-D3(BJ)": -4.1, "r²SCAN-D4": -3.3, "ωB97M(2)": -4.9, "CCSD(T)": -5.0}, "spread_across_methods_in_powers_of_ten": 1.7, "in_ωB97M-V": {"set_by": "the products' parting", "ΔH_kJ_per_mol": 284, "log10_of_the_prefactor_of_exp(−ΔH/RT)_per_s": 18.0}}}, "species": [{"species": "GeMe3(GeH3)", "name": "(germyl)trimethylgermane", "formula": "C3H12Ge2", "spin": "singlet", "starts_relaxed": {"by the learned potential": 16, "by DFT, until clearly higher": 2}, "in_PBE0-D3(BJ)": {"bonds_to_the_centre": [{"ligand": "Me", "count": 3, "distances_Å": {"Ge–C": 1.954}, "bond_order": 0.93, "relaxed_force_constant_N_per_m": 253, "ligand's_intrinsic_charge_e": -0.23}, {"ligand": "GeH3", "count": 1, "distances_Å": {"Ge–Ge": 2.417}, "bond_order": 0.94, "relaxed_force_constant_N_per_m": 151, "ligand's_intrinsic_charge_e": -0.08}], "angles_degrees": {"C–Ge–C": [109], "C–Ge–Ge": [110]}, "centre's_charge_e": {"intrinsic": 0.78, "Bader": 1.25}, "dipole_moment_D": 1.25, "highest_filled_level_eV": -7.38, "orbital_gap_eV": 7.02, "zero_point_energy_kJ_per_mol": 349.4, "entropy_at_298_K_J_per_mol_K": 420, "strongest_harmonic_infrared_bands_[cm⁻¹,km/mol]": [[787, 329], [850, 62], [892, 68], [2116, 113], [2126, 273]], "atoms_Å": "Ge 0.000 0.000 0.000; C 0.433 0.206 1.894; H -0.418 -0.074 2.516; H 1.283 -0.422 2.164; H 0.689 1.246 2.103; C 1.544 0.522 -1.077; H 1.801 1.563 -0.872; H 1.324 0.421 -2.139; H 2.406 -0.101 -0.839; C -1.518 1.146 -0.446; H -2.391 0.877 0.149; H -1.266 2.189 -0.243; H -1.774 1.051 -1.502; Ge -0.564 -2.306 -0.457; H 0.609 -3.243 -0.148; H -1.755 -2.771 0.388; H -0.939 -2.512 -1.928"}}, {"species": "GeMe3", "name": "trimethylgermanium", "formula": "C3H9Ge", "spin": "doublet", "⟨S²⟩_in_ωB97M-V": 0.751, "starts_relaxed": {"by the learned potential": 16, "by DFT, until clearly higher": 1}, "in_PBE0-D3(BJ)": {"bonds_to_the_centre": [{"ligand": "Me", "count": 3, "distances_Å": {"Ge–C": 1.962}, "bond_order": 0.94, "relaxed_force_constant_N_per_m": 238, "ligand's_intrinsic_charge_e": -0.24}], "angles_degrees": {"C–Ge–C": [110]}, "centre's_charge_e": {"intrinsic": 0.71, "Bader": 1.12}, "centre's_intrinsic_spin_population": 0.85, "dipole_moment_D": 0.63, "highest_filled_level_eV": -5.24, "orbital_gap_eV": 3.33, "zero_point_energy_kJ_per_mol": 285.1, "entropy_at_298_K_J_per_mol_K": 354, "strongest_harmonic_infrared_bands_[cm⁻¹,km/mol]": [[592, 64], [840, 120], [3043, 33], [3132, 24], [3158, 20]], "atoms_Å": "Ge 0.000 0.000 0.000; C 1.305 0.403 -1.408; H 0.815 0.469 -2.379; H 1.784 1.363 -1.193; H 2.074 -0.368 -1.454; C -1.364 1.409 0.058; H -0.885 2.368 0.274; H -2.096 1.201 0.838; H -1.881 1.484 -0.898; C 0.912 -0.106 1.733; H 1.391 0.853 1.950; H 1.676 -0.882 1.718; H 0.201 -0.328 2.529"}}, {"species": "GeH3", "name": "germyl radical", "formula": "H3Ge", "smiles": "[GeH3]", "spin": "doublet", "⟨S²⟩_in_ωB97M-V": 0.751}], "run_times": ["search over shapes, conformers and spins, with the learned potential OrbMol-v2, 3 runs (4 to 17 atoms): 14 to 95 s each on 4 vCPUs (AMD EPYC).", "PBE0-D3(BJ) relaxations and vibrations, in our DFT code (17 atoms): 189 s on 8 vCPUs (AMD EPYC).", "single points in four functionals, with PBE0's charges and bond orders, in our DFT code (17 atoms): 94 s on 8 vCPUs (AMD EPYC).", "PBE0-D3(BJ) relaxations and vibrations, in our DFT code, 2 runs (4 to 13 atoms): 54 to 67 s each on 4 vCPUs (AMD EPYC).", "single points in four functionals, with PBE0's charges and bond orders, in our DFT code, 2 runs (4 to 13 atoms): 15 to 63 s each on 4 vCPUs (AMD EPYC).", "CCSD(T) in a triple-zeta basis, and MP2 in a quadruple-zeta one, in our DFT code, 2 runs (13 to 17 atoms): 96 to 219 s each on 16 vCPUs (AMD EPYC).", "CCSD(T) in a triple-zeta basis, and MP2 in a quadruple-zeta one, in our DFT code (4 atoms): 16 s on 4 vCPUs (AMD EPYC).", "PBE0-D3(BJ) single points of the two unrelaxed fragments, in our DFT code (13 atoms): 7 s on 4 vCPUs (AMD EPYC)."]}